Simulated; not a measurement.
{"formula": "Hf2Ni3Si4", "space_group": "Cmce", "property": "surface energy and work function", "of": {"face": "(0 0 1)", "termination": "half a plane of Ni, with Si at 0.15 Å beneath it as cut"}, "method": {"name": "r²SCAN on a slab", "program": "dft", "known_error": "In our r²SCAN tests, work functions were 0.2 eV too low on average and up to 0.7 (37 faces of 16 crystals), and five elements' mean surface energies within 21% of measurement; compounds' are untested."}, "notes": ["The slab has no spin, so any moment that Ni would take up at the face is left out.", "The surface stress is rough: in our test on one face of a metal, it went from 0.8 to 1.9 N/m with the mesh and the thickness.", "The cut leaves half of one plane on each side, and a face that ends in a whole plane can have very different values.", "The cut breaks 20.0 Hf–Ni (3.01 to 3.19 Å), 20.0 Ni–Si (2.30 to 2.47 Å), 17.2 Hf–Si (2.76 to 3.03 Å) and 2.9 Hf–Hf (3.12 Å) bonds per nm², for the two new faces together.", "The slab is bare and stoichiometric. A learned potential (PET-OMat) chose its cut and starting positions, from which r²SCAN relaxed it. A reconstruction may have been missed, and no other thickness was tried.", "The values leave out spin–orbit coupling."], "values": {"surface_energy_J_per_m2": 2.2, "work_function_eV": 4.34, "tensile_surface_stress_averaged_over_directions_N_per_m": 1.4, "outer_atoms_move_out_from_slab_middle_A": {"Ni": -0.24}}, "structure": {"cell": {"a": 5.15, "b": 13.583, "c": 6.825}, "sites": [["Hf", "8f", 0, 0.1038, 0.4017], ["Ni", "4a", 0, 0, 0], ["Ni", "8e", 0.25, 0.2709, 0.25], ["Si", "8e", 0.25, 0.4381, 0.25], ["Si", "8f", 0, 0.1815, 0.022]], "relaxed_in": "r²SCAN", "starting_structure": "a calculated one from the Materials Project", "slab": {"atoms": 72, "thickness_A": 13.7, "surface_cell": {"a": 5.15, "b": 13.58, "gamma": 90.0}}}, "ground_state": {"method": "r²SCAN", "program": "dft", "energy_above_hull_meV_per_atom": 0, "magnetic_order": "none"}, "notes_on_the_results": {"notes": ["Another cut of this face gives 2.2 J/m², as the mean of its two sides."]}, "run_times": {"this_property": ["The learned potential PET-OMat, first guess at the structure, which DFT may not use (18 atoms): 9 s on 4 vCPUs (AMD EPYC).", "The learned potential PET-OMat, screening and relaxations of candidate slabs, 3 runs (at most 112 atoms): from 63 s (1 face) to 4.2 min (14 faces) on 16 vCPUs (AMD EPYC), summing to 6.7 min.", "r²SCAN relaxation in a fixed cell, 4 runs (cell with vacuum): from 39 s (36 atoms, 42 k-points, 5 steps) to 2.8 min (36 atoms, 49 k-points, 6 steps) on 16 vCPUs, summing to 7.8 min.", "r²SCAN single point, 8 runs: from 38 s (18 atoms, 1,210 k-points) to 2.3 min (90 atoms, 28 k-points, cell with vacuum) on 16 vCPUs (AMD EPYC), summing to 11 min.", "Together these used 6.7 vCPU-hours.", "These runs were for 4 cuts of its faces together."]}}